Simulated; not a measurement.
{"material": "amorphous SiO₂/largely crystalline HfO₂ with an oxide layer of 50% Lu and 50% Nd", "family": "dipole layers between amorphous silica and largely crystalline hafnia", "design": {"dopant": "Lu", "codopant": "Nd", "share": 50}, "added_cations_1e14_per_cm2": {"Lu": 3.63, "Nd": 3.63}, "method": "Learned potentials made this structure. NEP89 quenched the two films, and PET-MAD relaxed them, and then, with every mass set to 25 u, melted the middle of the stack at 5000 K, held it at 3200 K for 4.5 ps, cooled it to 1400 K in 9 ps and then to 100 K, and relaxed it. r²SCAN in our DFT code at 500 eV (PAW, Γ point, dipole correction) then relaxed it for up to 12 steps, towards 0.12 eV/Å. Atoms tagged 0 stayed where the potentials put them, and those tagged 2 moved as one body. The undoped stacks' and crystalline oxides' values were calculated beforehand in our DFT code, with the same PAW files. A threshold shift is the vacuum step of a blank, which is the same stack with a layer of HfO₂, less this stack's. The learned potential is poor for open 4f shells, so it melted La in place of Nd, and only the DFT relaxation tells the two apart. There Nd is trivalent, with its 4f electrons held in the core, so their levels are left out of the gap.", "check_against_measurements": "This method missed its check: for six elements, differences between mean shifts were 0.32 V off, where 0.25 was allowed and predicting no change gives 0.44. That supports a large change's direction, and not its size. The other quantities are unchecked. No measured shift was compared for Lu. No measured shift was compared for Nd.", "limits": "There is no silicon channel, gate metal or fixed charge, and the layer was put at the interface by hand. The potentials have no explicit long-range electrostatics. PET-MAD's energies favour large dipoles more than r²SCAN's do, so it probably exaggerates differences between layers. The slab's free faces can set its gap. The melt's height is fixed by an assumed volume for each oxide, which the added thickness mostly repeats.", "note": "This is one small glass. Its step scatters from glass to glass by 0.6 to 1.2 V, depending on the layer, so only the mean of many is a prediction. A state's shares are as our DFT code divides it among the atoms, and another division would give other shares.", "caution": "Some of these results are doubtful; see the notes after them.", "zero_of_the_shifts": "The blank only adds HfO₂ to HfO₂, which should shift nothing, yet its vacuum step lies 0.26 ± 0.05 V from that of the stack with no layer, for an unknown cause. So the zero of these shifts is unsure by about that much, and those from the blank were mostly more negative than the measured ones.", "threshold_shift_of_all_cells_V": {"mean": -0.295, "standard_error": 0.064, "cells": 128, "mean_from_the_stack_with_no_layer": -0.03}, "r2SCAN": {"vacuum_step_hafnia_less_silica_eV": -1.116, "slab_gap_eV": 4.261, "highest_filled_state_shares": {"O": 0.95, "Si": 0.0, "Hf": 0.05, "Lu": 0.0, "Nd": 0.0}, "lowest_empty_state_shares": {"O": 0.44, "Si": 0.02, "Hf": 0.41, "Lu": 0.03, "Nd": 0.1}, "threshold_shift_V": -0.529, "largest_force_left_eV_per_angstrom": 0.115, "dopants": {"Lu": {"effective_coordination_number": 4.93, "oxygen_bond_angstrom": 2.194, "share_of_its_oxygens_on_Si": 0.68, "share_of_its_oxygens_on_Hf": 0.32}, "Nd": {"effective_coordination_number": 5.39, "oxygen_bond_angstrom": 2.39, "share_of_its_oxygens_on_Si": 0.47, "share_of_its_oxygens_on_Hf": 0.58}}, "Si_O_Si_bridges": 39, "oxygens_on_one_Si": 18, "O_O_bonds": 0}, "structure_from_the_learned_potentials": {"cell_angstrom": [10.5, 10.5, 29.0], "elements": "O Si Si O O Si Si O O Si O O Si O O O O O Si O O O O O O O O O Si O O Si O O O Si Si O O O Si O O O Si O O Si O O Si Si Si O Si O O O O Si O O Si Si Si O Si Si O O O O O O Hf O Hf Hf O O O O Hf Hf O Hf O O O O O O Hf Hf O O Hf Hf O O Hf O O Hf Hf O O O O Hf Hf O O Hf O O Hf O O O O O Hf O O Hf O Hf O Hf O O O O Hf O O O Hf O O O O Hf Lu Nd O Nd O O Nd O Lu O O Lu O Lu O O O O O Nd", "tags": "01110100000101101000111101010101000000001111011110100011100101011101100111221122212122111222121122112212222111121121112212121211122222121122112111111111111111111111", "positions_angstrom": [[0.079, 10.281, 7.618], [3.254, 2.248, 16.274], [1.499, 6.06, 11.571], [0.119, 2.575, 11.801], [1.404, 2.57, 7.415], [6.878, 3.327, 9.135], [5.028, 10.358, 6.983], [2.867, 2.865, 5.304], [10.083, 4.404, 7.638], [9.795, 4.608, 6.027], [2.537, 8.238, 8.387], [5.755, 2.419, 9.793], [1.362, 2.436, 5.793], [1.521, 9.713, 12.71], [8.196, 9.336, 9.069], [9.0, 10.304, 5.459], [2.151, 4.575, 11.718], [5.268, 10.115, 8.562], [1.043, 3.939, 8.214], [8.203, 4.44, 5.675], [0.887, 8.84, 10.215], [5.784, 6.318, 11.647], [8.349, 3.012, 9.946], [1.123, 6.35, 10.012], [4.459, 1.349, 6.679], [0.963, 3.542, 9.724], [0.972, 0.906, 5.403], [6.335, 9.896, 10.842], [0.024, 10.211, 5.981], [2.711, 2.029, 11.186], [4.045, 9.175, 6.45], [6.13, 6.525, 13.244], [6.815, 3.069, 7.459], [0.403, 8.743, 5.46], [2.076, 5.134, 7.82], [9.358, 0.05, 8.671], [3.682, 5.298, 8.041], [0.218, 3.483, 5.266], [10.279, 6.094, 5.577], [7.656, 1.917, 5.34], [5.732, 6.14, 10.012], [10.049, 4.942, 14.974], [6.427, 1.504, 14.902], [6.22, 5.042, 13.948], [0.621, 7.326, 6.2], [4.218, 5.615, 9.567], [4.928, 7.252, 14.163], [6.551, 9.212, 9.408], [6.15, 7.617, 9.39], [2.228, 7.192, 5.989], [4.95, 1.04, 14.298], [4.264, 2.882, 6.15], [7.805, 0.562, 6.204], [8.265, 0.832, 7.75], [9.227, 2.064, 10.945], [6.709, 4.958, 9.453], [0.266, 5.942, 12.641], [6.435, 10.212, 6.2], [4.238, 3.925, 7.408], [0.616, 5.943, 14.255], [4.31, 6.599, 7.288], [2.339, 7.426, 12.029], [3.308, 7.849, 6.998], [1.593, 3.127, 11.149], [1.154, 7.702, 9.07], [9.776, 0.816, 10.021], [7.058, 3.302, 5.888], [2.079, 9.016, 11.359], [2.176, 5.653, 14.584], [5.545, 3.432, 5.271], [0.199, 7.421, 7.784], [8.36, 1.599, 12.25], [9.453, 7.252, 19.873], [7.108, 9.458, 15.582], [4.085, 3.805, 22.208], [0.203, 3.808, 23.683], [5.923, 9.155, 19.624], [10.208, 3.401, 16.306], [5.5, 5.56, 21.725], [2.971, 5.555, 21.92], [2.645, 0.304, 23.731], [10.164, 10.469, 17.424], [6.749, 2.054, 23.309], [0.216, 5.442, 19.557], [8.222, 5.556, 21.92], [6.75, 9.054, 23.309], [1.368, 3.878, 19.631], [1.55, 6.392, 18.523], [4.095, 7.393, 20.052], [7.894, 7.304, 23.732], [5.454, 3.808, 23.68], [5.498, 2.058, 21.723], [4.441, 1.994, 18.956], [1.5, 9.053, 23.31], [1.61, 10.174, 15.345], [9.267, 3.74, 20.125], [1.5, 5.554, 23.311], [4.086, 7.306, 22.21], [2.098, 1.346, 18.966], [9.225, 8.033, 17.315], [1.499, 2.054, 23.308], [0.204, 0.308, 23.682], [3.8, 2.146, 14.739], [9.337, 3.805, 22.208], [9.336, 7.307, 22.209], [0.203, 7.31, 23.685], [0.249, 2.059, 21.725], [3.684, 0.909, 17.1], [9.776, 0.378, 20.089], [5.422, 8.466, 15.958], [5.181, 5.625, 19.592], [2.972, 9.054, 21.92], [3.338, 7.802, 16.208], [7.969, 6.716, 18.151], [7.895, 0.304, 23.731], [4.601, 0.278, 19.971], [1.645, 0.131, 17.32], [4.385, 3.758, 19.983], [2.644, 7.302, 23.733], [2.971, 2.057, 21.919], [4.282, 5.994, 17.854], [8.221, 9.056, 21.92], [3.043, 7.6, 18.265], [2.646, 3.804, 23.734], [6.818, 6.995, 16.478], [9.335, 0.306, 22.207], [9.714, 2.088, 14.949], [7.986, 3.422, 18.534], [5.239, 1.089, 12.721], [4.085, 0.306, 22.208], [5.453, 0.31, 23.681], [0.251, 5.56, 21.726], [8.222, 2.056, 21.919], [5.453, 7.308, 23.684], [9.855, 9.169, 19.033], [0.25, 9.058, 21.724], [9.385, 5.139, 17.944], [4.966, 8.909, 17.879], [6.75, 5.554, 23.31], [5.5, 9.058, 21.726], [6.622, 7.23, 19.582], [6.793, 4.959, 18.598], [7.896, 3.804, 23.733], [0.457, 2.141, 19.699], [2.372, 8.404, 14.363], [7.215, 10.016, 12.928], [6.465, 2.04, 18.492], [4.211, 5.312, 15.637], [4.596, 9.991, 14.712], [9.776, 2.387, 18.026], [7.943, 0.647, 16.829], [1.623, 2.43, 16.296], [0.322, 0.564, 13.848], [3.417, 9.636, 10.847], [1.552, 9.057, 18.513], [4.515, 0.96, 10.714], [7.44, 7.473, 13.452], [8.778, 8.003, 15.178], [7.697, 9.65, 18.859], [8.082, 3.324, 16.453], [4.037, 3.372, 17.11], [0.386, 7.486, 14.727], [9.235, 9.808, 14.103], [7.736, 3.256, 14.028]]}, "structure_after_r2SCAN": {"cell_angstrom": [10.5, 10.5, 29.0], "elements": "O Si Si O O Si Si O O Si O O Si O O O O O Si O O O O O O O O O Si O O Si O O O Si Si O O O Si O O O Si O O Si O O Si Si Si O Si O O O O Si O O Si Si Si O Si Si O O O O O O Hf O Hf Hf O O O O Hf Hf O Hf O O O O O O Hf Hf O O Hf Hf O O Hf O O Hf Hf O O O O Hf Hf O O Hf O O Hf O O O O O Hf O O Hf O Hf O Hf O O O O Hf O O O Hf O O O O Hf Lu Nd O Nd O O Nd O Lu O O Lu O Lu O O O O O Nd", "tags": "01110100000101101000111101010101000000001111011110100011100101011101100111221122212122111222121122112212222111121121112212121211122222121122112111111111111111111111", "positions_angstrom": [[0.079, 10.281, 7.618], [2.808, 2.494, 15.965], [1.366, 6.185, 11.576], [0.089, 2.613, 11.78], [1.404, 2.57, 7.415], [6.878, 3.376, 9.114], [5.028, 10.358, 6.983], [2.867, 2.865, 5.304], [10.083, 4.404, 7.638], [9.795, 4.608, 6.027], [2.537, 8.238, 8.387], [5.772, 2.469, 9.794], [1.362, 2.436, 5.793], [1.213, 9.995, 12.49], [8.187, 9.358, 9.095], [9.0, 10.304, 5.459], [2.043, 4.707, 11.768], [5.268, 10.115, 8.562], [1.043, 3.939, 8.214], [8.203, 4.44, 5.675], [0.762, 8.925, 10.087], [5.673, 6.367, 11.58], [8.351, 3.082, 9.906], [1.111, 6.415, 9.996], [4.459, 1.349, 6.679], [0.937, 3.607, 9.734], [0.972, 0.906, 5.403], [6.246, 9.897, 10.826], [0.024, 10.211, 5.981], [2.732, 2.191, 11.145], [4.045, 9.175, 6.45], [5.902, 6.655, 13.174], [6.815, 3.069, 7.459], [0.403, 8.743, 5.46], [2.076, 5.134, 7.82], [9.358, 0.05, 8.671], [3.682, 5.298, 8.041], [0.218, 3.483, 5.266], [10.279, 6.094, 5.577], [7.656, 1.917, 5.34], [5.698, 6.171, 9.967], [9.471, 5.259, 14.783], [5.935, 1.699, 14.958], [5.908, 5.191, 13.912], [0.621, 7.326, 6.2], [4.192, 5.613, 9.558], [4.668, 7.422, 13.982], [6.54, 9.218, 9.41], [6.14, 7.631, 9.338], [2.228, 7.192, 5.989], [4.584, 1.209, 14.146], [4.264, 2.882, 6.15], [7.805, 0.562, 6.204], [8.265, 0.832, 7.75], [9.197, 2.116, 10.896], [6.692, 5.001, 9.413], [0.056, 6.064, 12.527], [6.435, 10.212, 6.2], [4.238, 3.925, 7.408], [0.257, 6.06, 14.164], [4.31, 6.599, 7.288], [2.097, 7.621, 12.047], [3.308, 7.849, 6.998], [1.567, 3.24, 11.169], [1.138, 7.736, 9.042], [9.776, 0.881, 9.983], [7.058, 3.302, 5.888], [1.882, 9.183, 11.273], [1.651, 5.417, 14.652], [5.545, 3.432, 5.271], [0.199, 7.421, 7.784], [8.332, 1.605, 12.184], [8.901, 7.543, 19.676], [6.759, 9.67, 15.364], [3.478, 4.089, 21.927], [-0.404, 4.092, 23.402], [5.377, 9.426, 19.364], [9.791, 3.656, 16.016], [4.893, 5.844, 21.444], [2.363, 5.839, 21.639], [2.038, 0.588, 23.45], [9.682, 10.735, 17.22], [6.141, 2.338, 23.028], [-0.32, 5.727, 19.303], [7.615, 5.839, 21.64], [6.142, 9.338, 23.028], [0.82, 4.174, 19.362], [0.988, 6.739, 18.303], [3.524, 7.662, 19.774], [7.287, 7.587, 23.452], [4.846, 4.092, 23.4], [4.89, 2.342, 21.442], [3.982, 2.279, 18.675], [0.892, 9.336, 23.029], [1.179, 10.494, 15.138], [8.715, 4.002, 19.848], [0.892, 5.838, 23.03], [3.479, 7.589, 21.929], [1.567, 1.66, 18.731], [8.814, 8.289, 17.167], [0.892, 2.338, 23.028], [-0.404, 0.592, 23.401], [3.36, 2.276, 14.438], [8.729, 4.089, 21.928], [8.728, 7.59, 21.928], [-0.404, 7.593, 23.404], [-0.359, 2.343, 21.444], [3.211, 1.191, 16.87], [9.207, 0.661, 19.806], [5.058, 8.665, 15.73], [4.65, 5.892, 19.337], [2.364, 9.338, 21.64], [2.956, 7.934, 15.91], [7.469, 7.036, 18.008], [7.288, 0.588, 23.45], [4.075, 0.563, 19.675], [1.149, 0.466, 17.103], [3.841, 4.031, 19.699], [2.037, 7.586, 23.452], [2.364, 2.341, 21.639], [3.72, 6.198, 17.626], [7.614, 9.34, 21.64], [2.544, 7.847, 17.97], [2.038, 4.088, 23.453], [6.376, 7.234, 16.32], [8.728, 0.59, 21.926], [9.268, 2.326, 14.716], [7.483, 3.739, 18.207], [5.164, 1.3, 12.635], [3.477, 0.59, 21.927], [4.846, 0.593, 23.4], [-0.357, 5.843, 21.445], [7.614, 2.34, 21.638], [4.845, 7.592, 23.403], [9.478, 9.423, 18.837], [-0.358, 9.342, 21.444], [8.848, 5.454, 17.72], [4.455, 9.144, 17.608], [6.143, 5.838, 23.029], [4.893, 9.342, 21.445], [6.063, 7.511, 19.398], [6.284, 5.256, 18.381], [7.288, 4.088, 23.452], [-0.094, 2.438, 19.436], [2.006, 8.808, 14.21], [6.988, 10.131, 12.911], [5.998, 2.302, 18.212], [3.778, 5.588, 15.426], [4.161, 10.163, 14.467], [9.292, 2.688, 17.729], [7.474, 0.87, 16.741], [1.174, 2.662, 16.033], [-0.114, 0.846, 13.562], [3.268, 9.743, 10.816], [1.108, 9.366, 18.283], [4.459, 1.016, 10.616], [7.189, 7.638, 13.356], [8.534, 8.151, 15.046], [7.149, 9.879, 18.576], [7.62, 3.58, 16.168], [3.618, 3.633, 16.753], [0.168, 7.628, 14.607], [8.993, 9.89, 13.918], [7.213, 3.31, 13.907]]}, "notes_on_the_results": {"known_limit": "Where our DFT code holds a lanthanide's 4f shell in the core, it uses pslibrary's PAW files with an added f projector. That projector was set by agreement with VASP, so a repeat in VASP isn't wholly independent. "}, "run_times": ["melt and quench of 2 cells with the learned potential PET-MAD, 64 runs (164 atoms): 2,451 to 6,297 s each on 4 vCPUs (AMD EPYC, Intel Xeon).", "r²SCAN relaxation in our DFT code, 128 runs (164 atoms): 128 to 1,250 s each on 16 vCPUs (AMD EPYC, Intel Xeon).", "HSE06 single point in our DFT code, 4 runs (164 atoms): 422 to 1,020 s each on 16 vCPUs (AMD EPYC, Intel Xeon)."]}